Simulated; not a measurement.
{"step": "CuI* + H* → Cu* + HI*", "face": "θ-CuAl₂(101)", "about": "Part of a network of reactions for the thermal atomic layer deposition of CuAl2 on itself. The slab was cut from the crystal at rev-vdW-DF2's lattice (a = 6.044, c = 4.870 Å), and is 6.3 Å thick, with its lowest 42% of atoms held and Al and Cu outermost. In rev-vdW-DF2 its surface energy is 20% above that of the lowest face that was tried, (001), at chemical potentials midway between those of the film's equilibria with its two neighbouring solids. In rev-vdW-DF2's tests of this slab with Cl, CO and an adatom, a finer k-mesh than the energies' moved an energy of adsorption by up to 0.03 eV (2.5%), a wider cell (where the site was the same) by 0.01 eV (1.1%), and more held layers by 0.11 eV (10.4%), where the percentages are of those energies' mean size. By rev-vdW-DF2's static energies this ending would take up more Al even at the film's Al-poor limit, so a lone fragment here binds to a face that would probably be partly covered. The film is taken to be this form of the crystal, though it may grow in another, or be amorphous.", "method": "Plane-wave PAW DFT in our DFT code. rev-vdW-DF2 made the structures and vibrations, from starts that learned potentials proposed, and r²SCAN+rVV10, optB88-vdW and RPBE are single points on those structures. optB88-vdW is close kin to rev-vdW-DF2, so their agreement shows little, and RPBE has no dispersion, so it binds large fragments too weakly. A star marks what is adsorbed. Each fragment is alone in its cell on a clean face, where a film that grows is crowded and rough. Energies are electronic, with no zero-point energy unless they say so. The slab is Al48Cu24, with its lowest 30 atoms held, in a cell of 1.41 nm² by 22.5 Å, with a dipole correction. Its k-mesh is 2×2 shifted for structures and 3×3 shifted for energies, which are extrapolated from a Gaussian smearing of 0.2 eV. Each energy had a search for lower electronic states. rev-vdW-DF2's also tested for a magnet, and the other methods have spin only where it found one. Wavenumbers are with the slab held still, so by the reduced mass the stretch of a bond to one of its atoms is too low, by up to about half where that atom is much the lighter. Reactants and products are each at their lowest found, and apart, from runs that aren't among those timed here. For a metal complex that any cycle doses, a whole silane, H2, O2, O3 and N2O, that is only among the forms in which it lands from the gas. Atoms count as bonded within 1.22 times the sum of their covalent radii plus 0.1 Å, and hollows of different stacking aren't told apart.", "search": "The learned potential PET-MAD began 18 scans and 40 guesses with the bonds half made, and refined the lowest, which it also tried at 24 other places. Another learned potential climbed from 32 copies of the lowest tops. DFT tried 1 of the lowest paths, and a lower one may exist. Moves between sites and conformers are taken to be faster than the step. One calculator jumped between all these structures, which is the likely cause of any warning on its trajectory's energy.", "known_errors": ["Against 15 barriers of small molecules on Ru, Rh, Ir and NiAl, derived from measurements (three are those of functionals that match molecular beams, one of them RPBE), the mean absolute error was 0.41 eV (46% of the mean size) in rev-vdW-DF2, 0.50 (55%) in r²SCAN+rVV10, 0.35 (39%) in optB88-vdW and 0.16 (18%) in RPBE. On average rev-vdW-DF2 put the 7 from the gas 0.56 eV (77%) too low, the 5 splittings on the surface 0.29 eV (31%) too low and the 3 recombinations 0.28 eV (22%) too high. In rev-vdW-DF2, 29 differences between them of over 0.2 eV (0.87 on average) were 58% off, and 86% had the right sign. So rev-vdW-DF2 missed our pass mark (0.2 eV and 25%, with differences under 50% off and 85% right in sign). RPBE met it. Trends between faces are barely tested. No measured case had a halogen, a precursor or a large ligand, or was on Mo or a silicide.", "In all 26 whole reactions that were checked against tabulated enthalpies (of metal halides, carbonyls and RuO₄), all four methods put the way from the gaseous precursor to the film too far uphill, by a mean 1.6 to 1.9 eV a molecule (47% to 57% of the mean size). Their spread doesn't show this error, and how it's shared among the steps is unknown.", "A random 162 steps were searched again on PET-MAD alone, about three times as hard and from another seed. In rev-vdW-DF2 its top was over 0.1 eV lower (about 14% of a typical barrier) in 24, and that much higher in 11. Only 10 of the lower ones were converged saddles that lead to the products, and those were at most 0.5 eV lower.", "As a test of the program alone, VASP made r²SCAN+rVV10 single points on the same structures for 1099 steps of smaller fragments without spin. Its barriers differed from our DFT code's by a mean 0.004 eV (0.6% of their mean size), and by at most 0.03."], "outcome": "On the lowest proposed path DFT couldn't converge this step's saddle, so the barrier is only an estimate, which may be too high or too low. The top is no stationary point: DFT relaxed it with its reacting coordinates held where PET-MAD's path was highest, and with springs on any other bond within the adsorbate that was about to part. ", "reaction_energy_eV": {"rev-vdW-DF2": 1.58, "r²SCAN+rVV10": 1.94, "optB88-vdW": 1.56, "RPBE": 1.47, "range": "0.47 eV, 29% of their mean size (0.38 eV without RPBE)", "signs": "agree"}, "in_rev-vdW-DF2": {"apart": {"CuI*": "Cu to 5 Al and 1 Cu; I to 1 Al", "H*": "H to 1 Al and 1 Cu", "Cu*": "Cu to 5 Al and 1 Cu", "HI*": "no bond to the slab"}, "at_the_top": {"bonds_to_the_slab_Å": {"Cu1–Al(s)": [2.37, 2.5, 2.6, 2.63, 2.64], "Cu1–Cu(s)": [2.6]}, "own_bonds_Å": {"I2–H3": 1.8}, "bader_charge_e": -1.2, "bader_charges_e": {"Cu1": -0.97, "I2": -0.16, "H3": -0.07}, "work_function_eV": {"clean": 4.6, "with_it": 4.75}, "d_band_centre_of_the_bonded_atoms_when_clean_eV": -3.3, "largest_move_of_a_slab_atom_Å": 0.22, "wavenumbers_cm-1": "39i 5i 14 102 119 161 341 567 844"}}, "run_times": ["a search for a fragment's poses with the learned potential PET-MAD (74 atoms): 469 s on 16 vCPUs (Intel Xeon).", "a search for a step's saddles with the learned potential PET-MAD (75 atoms): 1,959 s on 16 vCPUs (AMD EPYC).", "rev-vdW-DF2 search for a saddle and its ends in our DFT code, with the learned potential PET-MAD choosing the steps (75 atoms): 1,901 s on 16 vCPUs (AMD EPYC).", "rev-vdW-DF2 relaxation of a slab in our DFT code (72 atoms): 53 s on 16 vCPUs (Intel Xeon).", "rev-vdW-DF2 single point on a slab in our DFT code, with a search for lower electronic states, 3 runs (72 to 75 atoms): 18 to 307 s each on 16 vCPUs (AMD EPYC, Intel Xeon).", "r²SCAN+rVV10 single point on a slab in our DFT code, with a search for lower electronic states, 2 runs (72 to 75 atoms): 114 to 152 s each on 16 vCPUs (AMD EPYC, Intel Xeon).", "optB88-vdW single point on a slab in our DFT code, with a search for lower electronic states, 2 runs (72 to 75 atoms): 28 to 81 s each on 16 vCPUs (AMD EPYC, Intel Xeon).", "RPBE single point on a slab in our DFT code, with a search for lower electronic states, 2 runs (72 to 75 atoms): 21 s each on 16 vCPUs (AMD EPYC).", "searches for saddles and their ends with a learned potential, and not DFT (75 atoms): 11 s on one shared H100.", "rev-vdW-DF2 force constants of an adsorbate by finite differences in our DFT code (75 atoms): 392 s on 16 vCPUs (Intel Xeon)."]}